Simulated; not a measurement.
{"formula": "Cs3ZnCl5", "space_group": "I4/mcm", "property": "Bader charges", "method": {"name": "r²SCAN+rVV10, with Bader's analysis of the density", "program": "our DFT code", "known_error": "In our tests on over 100 crystals, our DFT code's and VASP's mean charges of an element differed by 0.01 e in the median, and by about 0.3 e at most, in perchlorates, where our DFT code's match a calculation with all the electrons."}, "notes": ["Sites are numbered by element in the order of the structure's list, and are given only where an element's atoms differ by 0.05 e or more.", "A Bader charge is not an oxidation state: in a salt it's usually smaller, and in an alloy it also counts how the atoms share the space.", "Our own script averages the atoms' charges, and gives any maximum of the density on a bond between two like atoms of a non-metal or metalloid to those atoms.", "The remaining notes are on the crystal's structure and ground state.", "The gap of a halide in r²SCAN+rVV10 is typically 25 to 35% too narrow, by our tests."], "values": {"mean_charges_e": {"Cs": 0.87, "Zn": 1.15, "Cl": -0.75}, "charges_of_unlike_sites_e": {"Cl1": -0.85, "Cl2": -0.73}, "mean_basin_volumes_Å3": {"Cs": 37.4, "Zn": 12.3, "Cl": 34.6}}, "structure": {"cell": {"a": 9.095, "c": 14.392}, "sites": [["Cs", "4a", 0, 0, 0.25], ["Cs", "8h", 0.161, 0.661, 0], ["Zn", "4b", 0, 0.5, 0.25], ["Cl", "4c", 0, 0, 0], ["Cl", "16l", 0.1423, 0.6423, 0.342]], "relaxed_in": "r²SCAN+rVV10", "starting_structure": "a measured one from the Crystallography Open Database"}, "ground_state": {"method": "r²SCAN+rVV10", "program": "our DFT code", "energy_above_hull_meV_per_atom": 0, "magnetic_order": "none"}, "run_times": {"this_property": ["Our DFT code, r²SCAN+rVV10 single point with Bader charges (18 atoms, 75 k-points): 39 s on 4 vCPUs (AMD EPYC)."]}}